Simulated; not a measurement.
{"formula": "Ru2SeS3", "space_group": "P2_1", "property": "elastic stiffness", "method": {"name": "r²SCAN, from the stresses under strains of about 1% with the atoms relaxed, at 0 K", "program": "dft", "known_error": "In our tests of r²SCAN on semiconductors and insulators without moments, the bulk modulus was typically 6% from the measured one (167 crystals), and the shear modulus 4%, mostly too high (57)."}, "notes": ["The constants are the independent ones, in Voigt's notation, with x along a and y in the plane of a and b.", "The first three moduli are a polycrystal's, as Hill's means of Reuss's and Voigt's bounds, and they give the sound speeds and the Debye temperature. The hydrostatic bulk modulus is a single crystal's, in the limit of zero pressure. The minimum conductivity is Cahill's estimate of what vibrations alone would carry in the same solid fully disordered, at high temperature, and isn't the crystal's.", "An elastically stable crystal can still have unstable vibrations."], "structure": {"cell": {"a": 5.72, "b": 5.721, "c": 5.724, "beta": 90.69}, "sites": [["Ru", "2a", -0.0001, 0, 0.2594], ["Ru", "2a", 0.4925, 0.5082, 0.2515], ["Se", "2a", 0.1172, 0.8889, 0.8667], ["S", "2a", 0.1155, 0.6205, 0.3681], ["S", "2a", 0.3869, 0.1188, 0.3642], ["S", "2a", 0.3878, 0.3928, 0.8591]], "relaxed_in": "r²SCAN", "starting_structure": "a calculated one from the Materials Project"}, "values": {"bulk_modulus_GPa": 172, "shear_modulus_GPa": 122, "young_modulus_GPa": 296, "poisson_ratio": 0.21, "elastically_stable": true, "elastic_constants_GPa": {"C11": 398, "C12": 59.8, "C13": 60.6, "C22": 397, "C23": 59.7, "C33": 397, "C44": 98.0, "C55": 98.0, "C66": 97.5, "C15": -3.7, "C25": -1.7, "C35": -6.6, "C46": 1.7}, "density_g_per_cm3": 6.69, "hydrostatic_bulk_modulus_GPa": 172, "bulk_modulus_bounds_GPa": [172, 172], "shear_modulus_bounds_GPa": [117, 126], "universal_anisotropy_index": 0.37, "bulk_over_shear_modulus": 1.42, "young_moduli_along_x_y_z_GPa": [382, 381, 380], "linear_compressibilities_along_x_y_z_per_TPa": [1.93, 1.94, 1.94], "longitudinal_sound_speed_km_per_s": 7.07, "transverse_sound_speed_km_per_s": 4.27, "mean_sound_speed_km_per_s": 4.72, "debye_temperature_K": 562, "minimum_lattice_thermal_conductivity_W_per_m_K": 1.4}, "ground_state": {"method": "r²SCAN", "program": "dft", "energy_above_hull_meV_per_atom": 25, "magnetic_order": "none"}, "notes_on_the_results": {"notes": ["The remaining notes are on the crystal's structure and ground state.", "At its size, the gap in r²SCAN is typically 20 to 40% too narrow, by our tests, and can be under half the real one."]}, "run_times": {"this_property": ["r²SCAN relaxation in a fixed cell for the elastic constants, 8 runs (12 atoms, 250 k-points): from 26 s to 60 s (both of those: 4 steps) on 16 vCPUs (AMD EPYC), summing to 5.2 min."]}}